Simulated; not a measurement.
{"formula": "IrAg2Zn8", "space_group": "Immm", "property": "plasma frequency and Fermi velocity", "method": {"name": "r²SCAN", "program": "The DFT code and BoltzTraP2 26.3.1", "known_error": "In our tests on 28 metals, its plasma frequencies missed the measured ones by 13% in the median and were mostly too high, most of all in the magnets Fe and FeSn, at 1.7 and 2.6 times the measured."}, "notes": ["BoltzTraP2 interpolated the bands from 560 irreducible k-points. The sums over the Fermi surface are at 300 K, without spin–orbit coupling. The plasma frequency is Drude's, unscreened. All electrons are taken to have one mean free path λ, which isn't calculated. Correlations that make electrons heavier are left out."], "structure": {"cell": {"a": 4.219, "b": 6.751, "c": 11.481}, "sites": [["Ir", "2a", 0, 0, 0], ["Ag", "4i", 0, 0, 0.295], ["Zn", "4h", 0, 0.2108, 0.5], ["Zn", "4j", 0.5, 0, 0.1485], ["Zn", "8l", 0, 0.2953, 0.1386]], "relaxed_in": "r²SCAN", "starting_structure": "a calculated one from the Alexandria database"}, "values": {"plasma_frequency_eV": 5.74, "rms_fermi_velocity_1e5_m_per_s": 8.61, "resistivity_times_mean_free_path_1e-16_ohm_m2": 13.6, "lowest_plasma_frequency_eV": 4.48, "highest_plasma_frequency_eV": 6.63, "resistivity_times_mean_free_path_along_best_axis_1e-16_ohm_m2": 11.1, "resistivity_times_mean_free_path_along_worst_axis_1e-16_ohm_m2": 20.8}, "ground_state": {"method": "r²SCAN", "program": "dft", "energy_above_hull_meV_per_atom": 67, "magnetic_order": "none"}, "notes_on_the_results": {"notes": ["The plasma frequency is 6.63 eV along a, 5.91 along b and 4.48 along c, with a root mean square of 5.74. On their own k-mesh, these sums have 0.25 states per eV and atom at the Fermi level.", "The resistivity times λ is 11.1 × 10⁻¹⁶ Ω m² along a, 12.1 along b and 20.8 along c, with a harmonic mean of 13.6."]}, "run_times": {"this_property": ["r²SCAN single point with band energies, 5 runs (11 atoms, 300 k-points): from 11 s (bands at 93 k-points) to 25 s (bands at 221 k-points) on 16 vCPUs (Intel Xeon), summing to 1.7 min.", "BoltzTraP2, band interpolation and Boltzmann transport, 3 runs (11 atoms, 6 bands): from 8 s (93 irreducible k-points) to 11 s (560 irreducible k-points) on 4 vCPUs (AMD EPYC), summing to 28 s.", "Together these used 29 vCPU-minutes."]}}